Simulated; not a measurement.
{"formula": "Er(OH)2Cl", "space_group": "P2_1/m", "property": "Seebeck coefficient against doping and temperature", "of": {"carriers": "holes"}, "method": {"name": "Boltzmann equation at a constant relaxation time, on r²SCAN's bands with spin–orbit coupling and without rVV10", "program": "VASP 6.6.1 and BoltzTraP2 26.3.1", "known_error": "In our only tests with gaps over 1 eV in r²SCAN, on three oxides and TiCoSb, whose gaps reach 2.2 eV, it fell short of all 14 measured coefficients, typically by a third."}, "notes": ["The bands are VASP's, with its own PAW files, since our DFT code can't give spin–orbit coupling with the PAW files that we made to hold 4f in the core. So their gap without the coupling can differ from the ground state's.", "BoltzTraP2 interpolated the bands from 203 k-points that symmetry leaves distinct, and misses further points near the edges by about 1 meV.", "Each mass is that of one parabolic band with as many holes and the same conductivity or Seebeck coefficient.", "The values without an axis are for grains of all orientations side by side. In so low a symmetry the axes are the conductivity's principal ones, which are found anew at each doping and temperature.", "While one sign of carrier conducts, the coefficient depends on how the relaxation time changes with energy, and not on its length. The second set of values has scattering in proportion to the density of states, which in doped crystals missed measurements by more, nearly always falling short, and sometimes had the wrong sign.", "Doping only moves the Fermi level in the static crystal's bands, which is crude at 10²¹ per cm³. Phonon drag and polarons are left out, and whether the crystal can be so doped or so heated isn't calculated.", "The remaining notes are on the crystal's structure and ground state.", "Er is calculated as trivalent, with its 4f electrons held in the core, so their moment and levels are left out. Its PAW file is pslibrary's, regenerated with an added f projector that was set by agreement with VASP.", "The gap in r²SCAN+rVV10 is usually too narrow, but the 4f levels that are left out, above all Pr's and Tb's, can really lie inside a wide gap, and make the real one narrower still."], "caution": "Some of these results are doubtful; see the notes after them.", "values": {"net_doping_per_cm3": [1e+18, 1e+19, 1e+20, 1e+21], "seebeck_coefficient_microvolt_per_K": {"300 K": [576, 379, 195, 68], "600 K": [684, 486, 292, 129], "900 K": [749, 551, 355, 177]}, "seebeck_coefficient_with_scattering_by_density_of_states_microvolt_per_K": {"300 K": [506, 310, 132, 24], "600 K": [608, 410, 218, 61], "900 K": [669, 471, 276, 100]}, "seebeck_coefficient_by_axis_microvolt_per_K": {"best conducting": {"300 K": [570, 373, 188, 60], "600 K": [671, 473, 279, 115], "900 K": [731, 533, 337, 158]}, "second": {"300 K": [591, 394, 209, 88], "600 K": [720, 522, 329, 166], "900 K": [796, 598, 402, 221]}, "third": {"300 K": [592, 396, 213, 73], "600 K": [695, 497, 303, 130], "900 K": [754, 556, 360, 176]}}, "conductivity_over_relaxation_time_1e18_per_ohm_m_s": {"300 K": [0.018, 0.18, 1.7, 13], "600 K": [0.015, 0.15, 1.4, 12], "900 K": [0.012, 0.12, 1.2, 10]}, "conductivity_over_relaxation_time_by_axis_1e18_per_ohm_m_s": {"best conducting": {"300 K": [0.039, 0.39, 3.6, 24], "600 K": [0.029, 0.29, 2.8, 21], "900 K": [0.022, 0.22, 2.2, 18]}, "second": {"300 K": [0.0082, 0.082, 0.81, 7.7], "600 K": [0.0077, 0.077, 0.77, 7.8], "900 K": [0.0077, 0.077, 0.77, 7.8]}, "third": {"300 K": [0.0079, 0.079, 0.77, 7.3], "600 K": [0.0074, 0.074, 0.73, 6.4], "900 K": [0.0063, 0.063, 0.62, 5.6]}}, "fermi_level_below_the_valence_band_top_eV": {"300 K": [-0.11, -0.05, 0.02, 0.15], "600 K": [-0.28, -0.16, -0.04, 0.13], "900 K": [-0.48, -0.31, -0.12, 0.09]}, "conductivity_mass_in_electron_masses": {"300 K": [1.5, 1.5, 1.6, 2.2], "600 K": [1.9, 1.9, 2.0, 2.4], "900 K": [2.3, 2.3, 2.4, 2.7]}, "seebeck_mass_in_electron_masses": {"300 K": [1.9, 1.9, 2.0, 2.3], "600 K": [2.2, 2.2, 2.2, 2.5], "900 K": [2.4, 2.4, 2.4, 2.6]}, "highest_power_factor_over_relaxation_time_1e10_W_per_m_K2_s": {"300 K": 7.2, "600 K": 20, "900 K": 33}, "doping_at_that_power_factor_per_cm3": {"300 K": 3e+20, "600 K": 9e+20, "900 K": 1e+21}, "seebeck_coefficient_at_that_power_factor_microvolt_per_K": {"300 K": 129, "600 K": 136, "900 K": 177}, "gap_of_these_bands_eV": 5.27}, "structure": {"cell": {"a": 6.113, "b": 3.544, "c": 6.541, "beta": 106.14}, "sites": [["Er", "2e", 0.2162, 0.25, 0.3892], ["O", "2e", 0.0476, 0.25, 0.6609], ["O", "2e", 0.6044, 0.25, 0.4085], ["H", "2e", 0.1425, 0.25, 0.8067], ["H", "2e", 0.6247, 0.25, 0.2668], ["Cl", "2e", 0.7298, 0.25, 0.9275]], "relaxed_in": "r²SCAN+rVV10", "starting_structure": "a measured one from the Crystallography Open Database"}, "ground_state": {"method": "r²SCAN+rVV10", "program": "our DFT code", "energy_above_hull_meV_per_atom": 0, "magnetic_order_without_4f_moments": "none"}, "notes_on_the_results": {"notes": ["The bands have a gap of 5.27 eV, against a gap of 5.30 eV without spin–orbit coupling. The 4f electrons of Er are held in the core. That leaves out their moments, which would scatter the carriers, and their levels, which may lie in the gap and trap them.", "Within 0.3 eV of their top, the valence bands have maxima at Γ (one valley) and at Γ (one valley, 0.25 eV lower).", "The highest power factor is sought among the dopings of 10¹⁷ to 10²¹ per cm³ that give the coefficient the carriers' own sign, and leave the Fermi level within 0.5 eV of the gap. At 900 K it is still rising at one of those limits."]}, "run_times": {"this_property": ["VASP, r²SCAN single point, 2 runs (12 atoms): 44 s (36 k-points, light settings) and 2.0 min (144 k-points) on 4 vCPUs (AMD EPYC).", "VASP, r²SCAN single point with band energies (12 atoms, 72 k-points, bands at 142 k-points): 6.7 min on 4 vCPUs (Intel Xeon).", "VASP, r²SCAN+SOC single point with band energies, 3 runs (12 atoms, 72 k-points): from 5.9 min (bands at 25 k-points) to 14 min (bands at 84 k-points) on 16 vCPUs (AMD EPYC), summing to 32 min.", "BoltzTraP2, band interpolation and Boltzmann transport (12 atoms, 16 bands, 203 irreducible k-points): 10 s on 4 vCPUs (AMD EPYC).", "BoltzTraP2, band interpolation and search for valleys (12 atoms, 16 bands, 203 irreducible k-points): 4 s on 4 vCPUs (AMD EPYC).", "Together these used 9.1 vCPU-hours."]}}